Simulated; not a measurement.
{"formula": "Ba3Sc2TaO9", "space_group": "P-3m1", "property": "surface energy and work function", "of": {"face": "(1 0 -1 0)", "termination": "half a plane of O, with BaScO at 0.86 Å, 2 O at 1.71 Å and BaTaO at 2.53 Å beneath it as cut"}, "method": {"name": "r²SCAN on a slab", "program": "dft", "known_error": "In our r²SCAN tests on four faces of Fe and Ni, work functions were 0.25 to 1.0 eV too low, and Fe's mean surface energy matched measurement; other magnets' are untested."}, "notes": ["The slab was started in the crystal's magnetic order, and no other was tried at the face.", "The surface stress is rough: in our test on one face of a metal, it went from 0.8 to 1.9 N/m with the mesh and the thickness.", "The cut leaves half of one plane on each side, and a face that ends in a whole plane can have very different values.", "The cut breaks 23.8 Ba–O (2.91 to 2.95 Å) and 9.5 Sc–O (2.08 to 2.14 Å) bonds per nm², for the two new faces together.", "The slab is bare and stoichiometric. A learned potential (PET-OMat) chose its cut and starting positions, from which r²SCAN relaxed it. A reconstruction may have been missed, and no other thickness was tried.", "The values leave out spin–orbit coupling.", "The remaining notes are on the crystal's structure and ground state.", "r²SCAN can give a metal moments that are too large, or that the real one lacks, and can choose the wrong order."], "caution": "Some of these results are doubtful; see the notes after them.", "values": {"surface_energy_J_per_m2": 1.19, "work_function_eV": 5.46, "tensile_surface_stress_averaged_over_directions_N_per_m": 0.3, "outer_atoms_move_out_from_slab_middle_A": {"O": 0.38}}, "structure": {"cell": {"a": 5.843, "c": 7.201}, "sites": [["Ba", "1a", 0, 0, 0], ["Ba", "2d", "1/3", "2/3", 0.3292], ["Sc", "2d", "1/3", "2/3", 0.8308], ["Ta", "1b", 0, 0, 0.5], ["O", "3e", 0.5, 0, 0], ["O", "6i", 0.1612, 0.8388, 0.6593]], "relaxed_in": "r²SCAN", "starting_structure": "a calculated one from the Alexandria database", "slab": {"atoms": 45, "thickness_A": 15.2, "surface_cell": {"a": 5.84, "b": 7.2, "gamma": 90.0}}}, "ground_state": {"method": "r²SCAN", "program": "dft", "energy_above_hull_meV_per_atom": 31, "magnetic_order": "ferromagnetic", "kind_of_order_is_decided_in_this_method": false}, "notes_on_the_results": {"notes": ["Relaxing moves O atoms by up to 1.4 Å, so the values are of a face that has rearranged, and may no longer end as it was cut.", "Another cut of this face gives 1.19 J/m², as the mean of its two sides.", "Another cut of this face gives 1.16 J/m², as the mean of its two sides.", "The remaining notes are on the crystal's structure and ground state.", "The magnetic order is undecided, since the lowest states are too close to rank with confidence.", "The ground state's Fermi level lies about 0.2 eV below a gap of about 3.7 eV, with 1 hole between them for every 15 atoms. The crystal's carriers and moments are those of holes in its anions' p bands. A functional without exact exchange spreads such holes too far, and so can a hybrid on the same symmetric structure. A real crystal would probably trap them, on single anions or in bonds between two, and not be a magnetic metal."]}, "run_times": {"this_property": ["The learned potential PET-OMat, first guess at the structure, which DFT may not use (15 atoms): 9 s on 4 vCPUs (AMD EPYC).", "The learned potential PET-OMat, screening and relaxations of candidate slabs, 3 runs (at most 96 atoms): from 92 s (1 face) to 4.2 min (12 faces) on 16 vCPUs (AMD EPYC), summing to 8.0 min.", "r²SCAN relaxation in a fixed cell, 6 runs (spin-polarised, cell with vacuum): from 2.1 min (30 atoms, 49 k-points, 10 steps) to 27 min (90 atoms, 20 k-points, 11 steps) on 16 vCPUs (Intel Xeon), summing to 62 min.", "r²SCAN single point, 11 runs (spin-polarised): from 24 s (15 atoms, 900 k-points) to 16 min (90 atoms, 40 k-points, cell with vacuum) on 16 vCPUs (Intel Xeon), summing to 53 min.", "Together these used 33 vCPU-hours.", "These runs were for 6 cuts of its faces together."]}}